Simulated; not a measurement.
{"formula": "MnRh14Cu", "space_group": "P4/mmm", "property": "magnetocrystalline anisotropy and orbital moments", "method": {"name": "r²SCAN with spin–orbit coupling, in the projected form, by second variation, summed by tetrahedra", "program": "dft", "known_error": "On 20 ferromagnetic metals in our tests, given their measured structures and orders, it had the measured easy direction for 16 and the anisotropy constant within a factor of two for 10, but another order can reverse its sign. r²SCAN has no unique form for spins that can tilt. On 60 random magnets with small cells, in the DFT code but with smearing, older PAW data and coarser k-meshes, the spin–orbit part in its multicollinear form, which we trust less, differed from the projected form's by a median of 21%, and had the other sign for 6. In the projected form, second variation came within 10% of self-consistent runs for 56 of the 58 of those that had both."}, "notes": ["The anisotropy is for 0 K, and includes the dipolar energy. We haven't tested the orbital moments against measurements.", "An element's sites are numbered as they come in the structure.", "The remaining notes are on the crystal's structure and ground state.", "r²SCAN can give a metal moments that are too large, or that the real one lacks, and can choose the wrong order."], "values": {"anisotropy_constant_MJ_per_m3": -0.69, "anisotropy_energy_meV_per_magnetic_atom": -0.94, "easy_plane_at_right_angles_to": "c", "direction_is_clear_of_the_k_point_error": true, "spin_magnetisation_T": 0.08, "orbital_moments_μB": {"spins along c": {"Mn": 0.022, "Rh1": 0.004, "Rh2": 0.03, "Rh3": 0.021, "Rh4": 0.024, "Rh5": 0.009, "Cu": 0.005}, "spins along a": {"Mn": 0.03, "Rh1": 0.0, "Rh2": 0.016, "Rh3": 0.026, "Rh4": 0.017, "Rh5": 0.015, "Cu": 0.0}}}, "structure": {"cell": {"a": 5.36, "c": 7.589}, "sites": [["Mn", "1a", 0, 0, 0], ["Rh", "1b", 0, 0, 0.5], ["Rh", "1d", 0.5, 0.5, 0.5], ["Rh", "2e", 0, 0.5, 0.5], ["Rh", "2f", 0, 0.5, 0], ["Rh", "8r", 0.2501, 0.2501, 0.2501], ["Cu", "1c", 0.5, 0.5, 0]], "relaxed_in": "r²SCAN", "starting_structure": "a calculated one from the Alexandria database"}, "ground_state": {"method": "r²SCAN", "program": "dft", "energy_above_hull_meV_per_atom": 34, "magnetic_order": "ferrimagnetic"}, "notes_on_the_results": {"notes": ["Spin–orbit coupling is added to the collinear state by second variation. In r²SCAN the spin moments within atomic spheres are Mn 3.70, Rh1 −0.13, Rh2 −0.53, Rh3 −0.29, Rh4 −0.07, Rh5 −0.11, Cu −0.04 μB. The magnetic atoms are taken to be those of Mn.", "The spins lie in the plane at right angles to c. Along c they cost 0.94 meV per magnetic atom more, so K = −0.69 MJ/m³, to within about 0.08 from the k-points and how they are summed.", "In meV per magnetic atom, the energy along a less that along c is made of −0.71 from spin–orbit coupling in second variation with smearing, −0.20 from removing the smearing and −0.03 from the dipolar fields between the atoms (without a sample's shape). Half the change in each element's spin–orbit energy is Mn +0.01, Rh −0.64, Cu −0.01. That splits what two elements cause together equally between them, and would add up to the first part if second order were exact.", "Orbital moments are means over a site's atoms, projected on orthogonalised (Löwdin) atomic orbitals, in second variation, and positive where parallel to the atom's spin.", "The anisotropy field 2|K|/M would be 21.6 T, but no field, magnetic hardness or energy product is given as a value where μ₀M is under 0.2 T.", "The dipolar part is summed over the spin density of the run without spin–orbit coupling. It leaves out each atom's field on itself, taking an atom to be all the points that lie nearest to it.", "In its projected form, r²SCAN sees the spin density only along the direction that is being tested, so a tilt of the spins away from that direction has no exchange field.", "The finest k-mesh has 6,615 points. The directions' energies are summed on it by tetrahedra, which have no smearing but converge more slowly with the k-mesh. The density, the spin and orbital moments and the elements' shares have a Gaussian smearing of 0.1 eV. The PAW data and the cutoff, of 528 eV, are the defaults of the DFT code."]}, "run_times": {"this_property": ["r²SCAN single point (16 atoms, 245 k-points, spin-polarised): 56 s on 8 vCPUs (Intel Xeon).", "NumPy and SciPy, dipolar sum over the spin density: 14 s on 8 vCPUs (Intel Xeon).", "r²SCAN single point with force-theorem magnetic anisotropy, continued from the converged state, 2 runs (16 atoms, 245 k-points, spin-polarised): 12 min (1,960-point k-mesh for the non-self-consistent bands) and 19 min (6,615-point k-mesh for the non-self-consistent bands) on 8 vCPUs (Intel Xeon).", "Together these used 4.4 vCPU-hours."]}}